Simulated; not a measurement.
{"step": "SiBr2Cl2* → SiBrCl2* + Br*", "face": "Mo₅Si₃(110)", "about": "Part of a network of reactions for the thermal atomic layer deposition of Mo5Si3 on itself. The slab was cut from the crystal at rev-vdW-DF2's lattice (a = 9.661, c = 4.905 Å), and is 6.8 Å thick, with its lowest 39% of atoms held and Si outermost. In rev-vdW-DF2 it had the lowest surface energy of 18 endings of 3 low-index faces that aren't polar, each in its smallest cell, at chemical potentials midway between those of the film's equilibria with its two neighbouring solids. In rev-vdW-DF2's tests of this slab with Cl, CO and an adatom, a finer k-mesh than the energies' moved an energy of adsorption by up to 0.01 eV (0.7%), a wider cell (where the site was the same) by 0.010 eV (0.5%), and more held layers by 0.11 eV (5.8%), where the percentages are of those energies' mean size.", "method": "Plane-wave PAW DFT in our DFT code. rev-vdW-DF2 made the structures and vibrations, from starts that learned potentials proposed, and r²SCAN+rVV10, optB88-vdW and RPBE are single points on those structures. optB88-vdW is close kin to rev-vdW-DF2, so their agreement shows little, and RPBE has no dispersion, so it binds large fragments too weakly. A star marks what is adsorbed. Each fragment is alone in its cell on a clean face, where a film that grows is crowded and rough. Energies are electronic, with no zero-point energy unless they say so. The slab is Mo30Si24, with its lowest 21 atoms held, in a cell of 1.01 nm² by 25 Å, with a dipole correction. Its k-mesh is 2×2 shifted for structures and 3×3 for energies, which are extrapolated from a Gaussian smearing of 0.2 eV. Each energy had a search for lower electronic states. rev-vdW-DF2's also tested for a magnet, and the other methods have spin only where it found one. Wavenumbers are with the slab held still, so by the reduced mass the stretch of a bond to one of its atoms is too low, by up to about half where that atom is much the lighter. Reactants and products are each at their lowest found, and apart, from runs that aren't among those timed here. For a metal complex that any cycle doses, a whole silane, H2, O2, O3 and N2O, that is only among the forms in which it lands from the gas. Free molecules and solids were relaxed in rev-vdW-DF2 too, in cells and meshes of their own, and each method has one cutoff for them and the slab. Atoms count as bonded within 1.22 times the sum of their covalent radii plus 0.1 Å, and hollows of different stacking aren't told apart.", "search": "The learned potential PET-MAD began 18 scans and 40 guesses with the bonds half made, and refined the lowest, which it also tried at 24 other places. Another learned potential climbed from 32 copies of the lowest tops. DFT tried 2 of the lowest paths, and a lower one may exist. Moves between sites and conformers are taken to be faster than the step. One calculator jumped between all these structures, which is the likely cause of any warning on its trajectory's energy.", "known_errors": ["Against 15 barriers of small molecules on Ru, Rh, Ir and NiAl, derived from measurements (three are those of functionals that match molecular beams, one of them RPBE), the mean absolute error was 0.41 eV (46% of the mean size) in rev-vdW-DF2, 0.50 (55%) in r²SCAN+rVV10, 0.35 (39%) in optB88-vdW and 0.16 (18%) in RPBE. On average rev-vdW-DF2 put the 7 from the gas 0.56 eV (77%) too low, the 5 splittings on the surface 0.29 eV (31%) too low and the 3 recombinations 0.28 eV (22%) too high. In rev-vdW-DF2, 29 differences between them of over 0.2 eV (0.87 on average) were 58% off, and 86% had the right sign. So rev-vdW-DF2 missed our pass mark (0.2 eV and 25%, with differences under 50% off and 85% right in sign). RPBE met it. Trends between faces are barely tested. No measured case had a halogen, a precursor or a large ligand, or was on Mo or a silicide.", "A random 162 steps were searched again on PET-MAD alone, about three times as hard and from another seed. In rev-vdW-DF2 its top was over 0.1 eV lower (about 14% of a typical barrier) in 24, and that much higher in 11. Only 10 of the lower ones were converged saddles that lead to the products, and those were at most 0.5 eV lower.", "As a test of the program alone, VASP made r²SCAN+rVV10 single points on the same structures for 1099 steps of smaller fragments without spin. Its barriers differed from our DFT code's by a mean 0.004 eV (0.6% of their mean size), and by at most 0.03."], "outcome": "The top is a saddle that was converged on DFT's forces, with a negative curvature along its mode. DFT relaxations from its two sides gave the structures before and after it. Those could stop at 0.05 eV/Å, so either may be a shelf and no true minimum. It's the highest point of a path of several stages, not all of which DFT followed. The reactants are still whole on both sides of this saddle, so it only changes how they're bound. A further search went on from there towards the products, and its top lies 1.19 eV lower in rev-vdW-DF2.", "top_above_the_reactants_eV": {"rev-vdW-DF2": 0.31, "r²SCAN+rVV10": 0.49, "optB88-vdW": 0.35, "RPBE": 0.69, "range": "0.38 eV, 83% of their mean size (0.18 eV without RPBE)"}, "top_above_the_free_molecule_eV": {"rev-vdW-DF2": -0.16, "r²SCAN+rVV10": -0.01, "optB88-vdW": -0.24, "RPBE": 0.95, "range": "1.19 eV, 350% of their mean size (0.23 eV without RPBE)", "signs": "differ, but only by RPBE's"}, "reaction_energy_eV": {"rev-vdW-DF2": -1.84, "r²SCAN+rVV10": -1.79, "optB88-vdW": -1.75, "RPBE": -1.12, "range": "0.72 eV, 44% of their mean size (0.09 eV without RPBE)", "signs": "agree"}, "rates": {"about": "By transition-state theory, at kT/h over the highest in free energy of the top and the two sides, with no tunnelling, diffusion or count of equivalent paths. Where two fragments meet, a constant is per site, and is to be multiplied by both coverages. The adsorbate's atoms vibrate harmonically on a rigid slab, with imaginary modes and those under 50 cm⁻¹ raised to that, which understates the entropy of what is loosely bound.", "°C": [200, 300, 400], "forward": {"rev-vdW-DF2_zero_point_change_to_the_top_eV": -0.03, "rev-vdW-DF2_prefactor_over_the_top_at_300_°C_per_s": "4.0e+12", "log10_rate_constant_per_s": {"rev-vdW-DF2": [9.5, 10.1, 10.5], "r²SCAN+rVV10": [7.6, 8.5, 9.2], "optB88-vdW": [9.1, 9.8, 10.2], "RPBE": [5.5, 6.7, 7.6], "range": [4.0, 3.4, 2.9], "range_without_RPBE": [1.9, 1.6, 1.3]}}, "backward": {"rev-vdW-DF2_zero_point_change_to_the_top_eV": -0.01, "rev-vdW-DF2_prefactor_over_the_top_at_300_°C_per_s": "1.2e+13", "log10_rate_constant_per_s": {"rev-vdW-DF2": [-9.7, -5.7, -2.9], "r²SCAN+rVV10": [-11.1, -6.8, -3.9], "optB88-vdW": [-9.2, -5.3, -2.5], "RPBE": [-6.2, -2.8, -0.4], "range": [4.9, 4.0, 3.5], "range_without_RPBE": [1.9, 1.5, 1.4]}}, "from_the_gas": {"about": "Of an ideal gas that is trapped at every collision, and then either leaves or takes this step, on 15 sites a nm².", "collisions_per_site_and_s_at_10_Pa": [5000.0, 4600.0, 4200.0], "log10_chance_per_collision": {"rev-vdW-DF2": [-3.0, -3.1, -3.2], "r²SCAN+rVV10": [-4.6, -4.4, -4.3], "optB88-vdW": [-2.1, -2.4, -2.5], "RPBE": [-14.9, -12.9, -11.5], "range": [12.8, 10.5, 9.0], "range_without_RPBE": [2.5, 2.0, 1.8]}}}, "in_rev-vdW-DF2": {"apart": {"SiBr2Cl2*": "no bond to the slab", "Br*": "Br to 2 Mo", "SiBrCl2*": "Si to 1 Mo; Cl to 1 Mo"}, "along_the_path": {"before": {"eV_against_the_top_on_the_structures_mesh": -0.15, "parting_Si2–Br4_Å": 2.34, "bonded": "Br to 2 Mo"}, "top": {"eV_against_the_top_on_the_structures_mesh": 0.0, "parting_Si2–Br4_Å": 2.68, "bonded": "Br to 2 Mo"}, "after": {"eV_against_the_top_on_the_structures_mesh": -1.7, "parting_Si2–Br4_Å": 2.66, "bonded": "Cl to 2 Mo; Si to 1 Si; Br to 2 Mo"}}, "at_the_top": {"bonds_to_the_slab_Å": {"Br4–Mo(s)": [2.62, 2.63]}, "own_bonds_Å": {"Cl1–Si2": 2.08, "Si2–Cl3": 2.07, "Si2–Br4": 2.68, "Si2–Br5": 2.24}, "bader_charge_e": -0.37, "bader_charges_e": {"Cl1": -0.72, "Si2": 2.06, "Cl3": -0.71, "Br4": -0.4, "Br5": -0.6}, "work_function_eV": {"clean": 4.92, "with_it": 4.95}, "d_band_centre_of_the_bonded_atoms_when_clean_eV": -0.32, "largest_move_of_a_slab_atom_Å": 0.12, "wavenumbers_cm-1": "48i 14 20 34 48 58 74 116 120 139 160 207 354 481 523", "structure_Å": "Cl1 0.00 0.00 2.69; Si2 -0.84 1.89 2.89; Cl3 -2.17 1.77 4.47; Br4 -2.41 3.38 1.32; Br5 0.80 3.33 3.43; Mo(s) -1.34 4.25 -0.91; Mo(s) -3.20 2.24 -0.91"}}, "notes": ["SiBr2Cl2* is taken as it lands from the gas, with no full bond from its Si to the slab. A form with one may be much lower, and may be the one in which it lands on another face.", "In RPBE the reactant lies above the free molecule at this structure, so that method's rates here mean little."], "run_times": ["a search for a fragment's poses with the learned potential PET-MAD (59 atoms): 492 s on 16 vCPUs (AMD EPYC).", "a search for a step's saddles with the learned potential PET-MAD, 2 runs (59 atoms): 848 to 1,322 s each on 16 vCPUs (AMD EPYC).", "rev-vdW-DF2 search for a saddle and its ends in our DFT code, with the learned potential PET-MAD choosing the steps, 2 runs (59 atoms): 291 to 526 s each on 16 vCPUs (AMD EPYC).", "rev-vdW-DF2 relaxation of a slab in our DFT code (54 atoms): 20 s on 16 vCPUs (AMD EPYC).", "rev-vdW-DF2 single point on a slab in our DFT code, with a search for lower electronic states, 3 runs (54 to 59 atoms): 17 to 261 s each on 16 vCPUs (AMD EPYC, Intel Xeon).", "r²SCAN+rVV10 single point on a slab in our DFT code, with a search for lower electronic states, 2 runs (54 to 59 atoms): 51 to 170 s each on 16 vCPUs (AMD EPYC, Intel Xeon).", "optB88-vdW single point on a slab in our DFT code, with a search for lower electronic states, 2 runs (54 to 59 atoms): 39 to 41 s each on 16 vCPUs (AMD EPYC, Intel Xeon).", "RPBE single point on a slab in our DFT code, with a search for lower electronic states, 2 runs (54 to 59 atoms): 26 to 41 s each on 16 vCPUs (AMD EPYC, Intel Xeon).", "searches for saddles and their ends with a learned potential, and not DFT (59 atoms): 17 s on one shared H100.", "rev-vdW-DF2 force constants of an adsorbate by finite differences in our DFT code (59 atoms): 270 s on 16 vCPUs (AMD EPYC)."]}